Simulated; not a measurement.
{"formula": "LiPSeS2", "space_group": "C2/m", "property": "refractive index and optical absorption", "method": {"name": "r²SCAN by independent particles, moved to HSE06's gap, without excitons, local fields, phonons or spin–orbit coupling", "program": "dft", "known_error": "In our tests on 54 crystals with direct gaps over 1.2 eV, it missed the refractive index measured below the gap by 3% on average, while Abbe numbers were about a quarter too high, and absorption near the edge was often only half the measured."}, "notes": ["Local fields, which are strong in a molecule or a molecular ion, would lower the index most along its bonds, and can halve the birefringence.", "The onsets share the error of HSE06's gap. In our tests on 150 semiconductors to which it gave 1 to 4 eV, HSE06 missed the measured gap by 0.3 eV on average, and was up to about 1 eV too narrow in ionic ones.", "Coordinates of k are in the reciprocal axes of the conventional cell.", "The remaining notes are on the crystal's structure and ground state.", "The gap in r²SCAN is typically 20 to 30% too narrow, by our tests."], "structure": {"cell": {"a": 11.192, "b": 7.226, "c": 6.497, "beta": 123.2}, "sites": [["Li", "4g", 0, 0.2383, 0], ["P", "4i", 0.1579, 0, 0.5705], ["Se", "4h", 0, 0.234, 0.5], ["S", "4i", 0.1968, 0, 0.3037], ["S", "4i", 0.3232, 0, 0.9162]], "relaxed_in": "r²SCAN", "starting_structure": "a calculated one, made by putting other elements into a structure from the Materials Project or the Crystallography Open Database and relaxing it with the learned potential PET-OMat"}, "values": {"refractive_index_at_long_wavelengths": 2.39, "electronic_permittivity": 5.69, "refractive_index_at_589_nm": 2.57, "refractive_index_at_589_nm_by_polarisation": {"at 19° from c": 2.46, "along b": 2.46, "at 14° from a": 2.77}, "birefringence_at_long_wavelengths": 0.257, "birefringence_at_589_nm": 0.317, "abbe_number": null, "onset_of_direct_absorption_at_1_per_μm_eV": 2.69, "onset_above_band_gap_eV": 0.33, "onset_of_direct_absorption_at_10_per_μm_eV": 2.98, "direct_absorption_at_589_nm_per_μm": 0, "efficiency_of_an_ideal_solar_cell_0.5_μm_thick_by_direct_absorption_percent": 7.9}, "ground_state": {"method": "r²SCAN", "program": "dft", "energy_above_hull_meV_per_atom": 33, "magnetic_order": "none"}, "notes_on_the_results": {"notes": ["Every transition is moved up by 0.64 eV, which makes the least direct gap 2.59 eV, as in HSE06. The band gap in HSE06 is 2.35 eV, and without phonons nothing is absorbed between the two.", "The transition across r²SCAN's least direct gap, at a point near k = (0.23, 0, 0.07), is weak: its Kane energy 2|p|²/m is 0.15 eV, as a mean over polarisations. The first transition at that point whose mean Kane energy is 1 eV or more lies 0.47 eV higher.", "Some polarisation reaches 1 per μm at 2.61 eV, and at 2.90 eV all of them do, a spread of 0.29 eV. The first polarisation lies along b and the last nearly perpendicular to the ab plane, 90° apart.", "Up to 10 eV, the mean ε₂, smoothed by 0.1 eV, has peaks of 5.8 at 4.1 eV, 6.0 at 6.1 eV and 10 at 8.4 eV.", "The mean index rises by 0.2076 from 656 to 486 nm, for an Abbe number of 7.6, which doesn't count, since the crystal absorbs at or near those wavelengths.", "Sunlight (AM1.5G) offers 8.1 mA/cm² above the band gap of 2.35 eV, of which a film 500 nm thick on a mirror, with no reflection at its front, absorbs 4.2 by direct transitions. With only the radiative loss of a perfect absorber with that gap, a film's efficiency would be 7.9%."]}, "run_times": {"this_property": ["HSE06 single point with band energies (10 atoms, 48 k-points, bands at 4 k-points): 10 s on 16 vCPUs (Intel Xeon).", "r²SCAN single point with independent-particle optics (10 atoms, 75 k-points, 78 bands, k·p interpolation between the k-points): 51 s on 4 vCPUs (Intel Xeon).", "r²SCAN single point with independent-particle optics (10 atoms, 75 k-points, 1 k-point for the optics, 18 empty bands): 17 s on 4 vCPUs (Intel Xeon).", "Together these used 7.2 vCPU-minutes."]}}